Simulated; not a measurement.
{"subject": "A step of wet etching: the Si–O bond of SiF₃–OSi(OH)₃, attacked in water by HO₂⁻, keeping its O–O bond, with 3 further water molecules", "context": "The cluster is a free molecule that stands for one site of SiO₂, with no lattice to hold it. The etchant is met in the SC-1 clean. Clusters and etchants are crossed systematically, so this needn't be a workable etch, and one step's rate isn't a film's etch rate.", "cluster_smiles": "O[Si](O)(O)[O:2][Si:1](F)(F)F", "etchant_smiles": "[O-:3]O", "numbered_atoms": "1 is the centre, 2 leaves it, and 3 or an atom like it attacks. Protons on N, O, S and halogens are free to move, so the names are of the starting forms.", "total_charge": -1, "method": {"search": "A learned potential (OrbMol-v2), with a correction for the solvent that we fitted to DFT, searched at random for the complexes, intermediates and saddles, with protons passing directly or by way of the other molecules. It kept only paths on which the named etchant breaks the named bond, though a water may bind the centre too, and which leave the cluster's other bonds whole. So an attack by another of the molecules, on another bond or on a capping group may be faster. Most of that search ran on a quicker network that we taught to copy the potential, which then refined the lowest. All structures are closed shells, so no path by way of radicals, or of the solid's own electrons and holes, was searched.", "structures_and_vibrations": "B3LYP-D4 in PySCF, in a C-PCM continuum of water with SMD's radii (but at least 2 Å for metals), then converged the lowest candidates, followed each saddle downhill to both its ends by relaxations in short steps, and gave the vibrations, by differences of its forces. Its basis is def2-SVP on H to F, and def2-TZVP on heavier atoms without the main groups' f functions, with diffuse functions on N, chalcogens and halogens. Every structure, vibration and energy here is from DFT or beyond. ", "energies": "Final energies are single points by PySCF, in the def2-TZVPD basis with density fitting, in SMD's continuum of water at 25 °C, with SMD18's radii for Br and I and at least 2 Å for each metal. Elements past Kr have def2's scalar-relativistic core potentials, and there is no other relativity, no spin–orbit coupling and no counterpoise correction. The second continuum is C-PCM, with 1.2 times the van der Waals radii (1.32 Å for H, and at least 2.4 Å for metals) and no surface tensions. The values in a vacuum are on the same structures. There most ions with two or more negative charges don't bind their last electrons, which only the basis holds in. CCSD(T) is a composite estimate of its basis limit in a vacuum, with ωB97M-V's solvation energy added: Hartree–Fock in quadruple zeta, MP2's correlation extrapolated from triple and quadruple zeta (both by PySCF), and Psi4's DLPNO-CCSD(T) less its local MP2 in triple zeta, with its normal cut-offs, but for a tight one on pairs and looser ones on triples. The bases are jun-cc-pV(n+d)Z for H, B to F and Al to Cl, cc-pwCVnZ for the d block, and aug-cc-pwCVnZ less its highest diffuse shell for the heavier p block, with core potentials from Cu on. The d block's outer cores and the heavier p block's d shells are correlated, and other cores are frozen. On 14 small reactions of ours, the local approximation was 0.014 eV (0.6% of their mean size) from canonical CCSD(T) on average, and at most 0.04 eV (3%), and bound every complex a little too weakly.", "charges_and_bond_orders": "Charges, Wiberg's bond orders (both in intrinsic atomic orbitals) and frontier levels are ωB97M-V's in SMD. Atoms are numbered by their lines in that point's own structure, and angles are in degrees.", "free_energies": "A free energy adds to each method's energy the zero-point and thermal terms of a rigid rotor and harmonic oscillator, with Grimme's free-rotor entropy for soft modes, at 1 mol/L. Each state is the lowest arrangement that was found for it, with no symmetry number or entropy of conformers, so values are for one bond. Changes of conformer and of hydrogen bonds, the moves of protons away from an intermediate's centre or within the reactants' and products' complexes, and a metal's uptake of water are all taken to be fast.", "barriers_and_rates": "The barrier is the largest rise in free energy along the path, from the separate reactants, their complex, or any intermediate that is reached before that rise's top. B3LYP-D4, with estimated thermal terms, judges which minima off the path are so reached. But where such a minimum seemed deep enough to raise the barrier, and its way in lay within about 30 kJ/mol of that top, ωB97M-V at 25 °C settles it for all methods. Every method's barrier is along the path that is lowest by ωB97M-V, which needn't be its own lowest. Rates are Eyring's, with no tunnelling or recrossing. The continuum is that of pure water at 25 °C at every temperature, which is a rough stand-in for a hot or concentrated bath, and its own entropy is counted in the energy. Bringing molecules together costs a gas's entropy here, so a barrier from the separate reactants probably grows too fast with temperature, by roughly 15 kJ/mol in 100 K, and these rates give no reliable activation energy."}, "known_errors": "These calculations missed their check against measurements, in every method. On 31 measured rates of molecules in water, ωB97M-V's barriers are 13 kJ/mol (17%) off on average, which is over a hundredfold in rate. It orders 49 of 53 clearly different pairs of molecules' rates rightly, but its differences are about as far off as the measured ones are large. Against 19 etch rates of Si, Ge and their compounds, each taken as one site's barrier, it's 27 kJ/mol (30%) off, and orders only 16 of 21 clear pairs rightly, so it doesn't predict selectivities. Its 22 activation energies are 30 kJ/mol (51%) too low on average. No molecule tested an oxidation, fluoride's attack on Si, or any bond of Si or Ge but Si–O, and nothing tested HfO₂, ZrO₂, a low-k film or any III–V compound but AlN. For Si–O bonds, ωB97M-V's barriers are 13 kJ/mol (19%) too high on average for four methylsiloxanes with H₃O⁺ and OH⁻, but 30 (30%) too low against six etch rates of silica. In our own tests, three new searches in place of the one, with an earlier and less thorough way of following them up, moved 102 barriers by 4 kJ/mol (6%) on average, 13 of them by over 10, and by at most 26. Converging and vibrating the structures again in a triple-zeta basis on every atom moved 21 smaller cases' barriers by 1.2 kJ/mol (1.4%) on average, and by at most 4. The forces leave out the grid's response. Adding it, on a finer grid, moved 34 structures' free energies by 0.3 kJ/mol on average (0.4% of a typical barrier), and by at most 3.", "separate_reactants": {"about": "The zero of every level is the cluster alone at 1 mol/L, and the etchant together with its waters at 1 mol/L, each in the continuum. The etchant's waters are arranged as in a further search, for forms with fewer hydrogen bonds, whose softer vibrations lower the free energy. ", "cluster": {"centre": "Si6", "centre's_charge": 2.16, "centre's_neighbours": [{"atoms": "Si6–O5", "group": "O(Si), which leaves", "length_ang": 1.58, "bond_order": 0.79, "charge": -1.03, "hydrogen_bonds_accepted": 0}, {"atoms": "Si6–F7", "group": "F", "length_ang": 1.584, "bond_order": 0.66, "charge": -0.57, "hydrogen_bonds_accepted": 0, "angle_from_the_leaving_atom": 112}, {"atoms": "Si6–F8", "group": "F", "length_ang": 1.582, "bond_order": 0.67, "charge": -0.57, "hydrogen_bonds_accepted": 0, "angle_from_the_leaving_atom": 111}, {"atoms": "Si6–F9", "group": "F", "length_ang": 1.584, "bond_order": 0.66, "charge": -0.57, "hydrogen_bonds_accepted": 0, "angle_from_the_leaving_atom": 112}], "highest_filled_eV": -11.769, "lowest_empty_eV": 0.443, "imaginary_modes_counted_as_real_per_cm": ["36i"]}, "etchant_with_its_waters": {"molecules": "HO₂⁻ + 3 H₂O", "highest_filled_eV": -8.871, "imaginary_modes_counted_as_real_per_cm": ["54i"]}}, "mechanism": "associative: the centre takes a new group, and the bond breaks afterwards", "lowest_path_found": [{"point": "the reactants' complex", "molecules": "Si₂H₂O₄F₃⁻ + H₂O₂ + 3 H₂O", "free_energy_at_25_C_kJ_per_mol": {"ωB97M-V": -5.3, "PBE0-D3(BJ)": -5.7, "r²SCAN-D4": -11.7, "LC-ωPBE-D3(BJ)": 2.0, "ωB97M-V in C-PCM": -10.2}, "energy_without_thermal_terms_by_ωB97M-V_kJ_per_mol": -92.8, "centre": "Si6", "centre's_charge": 2.11, "centre's_neighbours": [{"atoms": "Si6–O5", "group": "O(Si), which leaves", "length_ang": 1.569, "bond_order": 0.83, "charge": -1.02, "hydrogen_bonds_accepted": 0}, {"atoms": "Si6–F7", "group": "F", "length_ang": 1.588, "bond_order": 0.65, "charge": -0.57, "hydrogen_bonds_accepted": 0, "angle_from_the_leaving_atom": 115}, {"atoms": "Si6–F8", "group": "F", "length_ang": 1.592, "bond_order": 0.64, "charge": -0.57, "hydrogen_bonds_accepted": 0, "angle_from_the_leaving_atom": 117}, {"atoms": "Si6–F9", "group": "F", "length_ang": 1.602, "bond_order": 0.63, "charge": -0.58, "hydrogen_bonds_accepted": 0, "angle_from_the_leaving_atom": 108}]}, {"point": "saddle 1", "what": "Between the two ends of its descents, Si6–O11 forms.", "unstable_mode_per_cm": "135i", "that_mode_mostly_changes": ["Si6–O11"], "free_energy_at_25_C_kJ_per_mol": {"ωB97M-V": 0.3, "PBE0-D3(BJ)": -0.8, "r²SCAN-D4": -7.1, "LC-ωPBE-D3(BJ)": 5.7, "ωB97M-V in C-PCM": -7.5}, "energy_without_thermal_terms_by_ωB97M-V_kJ_per_mol": -88.8, "centre": "Si6", "centre's_charge": 2.07, "centre's_neighbours": [{"atoms": "Si6–O5", "group": "O(Si), which leaves", "length_ang": 1.59, "bond_order": 0.79, "charge": -1.03, "hydrogen_bonds_accepted": 0}, {"atoms": "Si6–F7", "group": "F", "length_ang": 1.603, "bond_order": 0.63, "charge": -0.58, "hydrogen_bonds_accepted": 0, "angle_from_the_leaving_atom": 119}, {"atoms": "Si6–F8", "group": "F", "length_ang": 1.606, "bond_order": 0.62, "charge": -0.58, "hydrogen_bonds_accepted": 0, "angle_from_the_leaving_atom": 119}, {"atoms": "Si6–F9", "group": "F", "length_ang": 1.632, "bond_order": 0.59, "charge": -0.61, "hydrogen_bonds_accepted": 0, "angle_from_the_leaving_atom": 101}, {"atoms": "Si6–O11", "group": "OH(O)", "length_ang": 2.218, "bond_order": 0.24, "charge": -0.4, "hydrogen_bonds_accepted": 0, "angle_from_the_leaving_atom": 89}]}, {"point": "intermediate 1", "what": "an adduct", "molecules": "Si₂H₄O₆F₃⁻ + 3 H₂O", "free_energy_at_25_C_kJ_per_mol": {"ωB97M-V": -3.3, "PBE0-D3(BJ)": -6.0, "r²SCAN-D4": -15.1, "LC-ωPBE-D3(BJ)": -1.4, "ωB97M-V in C-PCM": -5.5}, "energy_without_thermal_terms_by_ωB97M-V_kJ_per_mol": -94.4, "centre": "Si6", "centre's_charge": 2.03, "centre's_neighbours": [{"atoms": "Si6–O5", "group": "O(Si), which leaves", "length_ang": 1.612, "bond_order": 0.75, "charge": -1.03, "hydrogen_bonds_accepted": 0}, {"atoms": "Si6–F7", "group": "F", "length_ang": 1.627, "bond_order": 0.59, "charge": -0.59, "hydrogen_bonds_accepted": 0, "angle_from_the_leaving_atom": 119}, {"atoms": "Si6–F8", "group": "F", "length_ang": 1.659, "bond_order": 0.56, "charge": -0.63, "hydrogen_bonds_accepted": 0, "angle_from_the_leaving_atom": 97}, {"atoms": "Si6–F9", "group": "F", "length_ang": 1.619, "bond_order": 0.61, "charge": -0.59, "hydrogen_bonds_accepted": 0, "angle_from_the_leaving_atom": 119}, {"atoms": "Si6–O11", "group": "OH(O)", "length_ang": 1.939, "bond_order": 0.38, "charge": -0.4, "hydrogen_bonds_accepted": 0, "angle_from_the_leaving_atom": 93}]}, {"point": "saddle 2", "what": "Between the two ends of its descents, H16 moves from O11 to O14.", "unstable_mode_per_cm": "305i", "that_mode_mostly_changes": ["O14–H16", "O11–H16"], "free_energy_at_25_C_kJ_per_mol": {"ωB97M-V": -7.7, "PBE0-D3(BJ)": -11.9, "r²SCAN-D4": -22.4, "LC-ωPBE-D3(BJ)": -6.9, "ωB97M-V in C-PCM": -8.2}, "energy_without_thermal_terms_by_ωB97M-V_kJ_per_mol": -91.6, "note": "By ωB97M-V, with the thermal terms, it lies under a neighbouring minimum, and so is no barrier from that side.", "centre": "Si6", "centre's_charge": 2.03, "centre's_neighbours": [{"atoms": "Si6–O5", "group": "O(Si), which leaves", "length_ang": 1.617, "bond_order": 0.74, "charge": -1.03, "hydrogen_bonds_accepted": 0}, {"atoms": "Si6–F7", "group": "F", "length_ang": 1.625, "bond_order": 0.61, "charge": -0.59, "hydrogen_bonds_accepted": 0, "angle_from_the_leaving_atom": 119}, {"atoms": "Si6–F8", "group": "F", "length_ang": 1.634, "bond_order": 0.58, "charge": -0.59, "hydrogen_bonds_accepted": 0, "angle_from_the_leaving_atom": 119}, {"atoms": "Si6–F9", "group": "F", "length_ang": 1.666, "bond_order": 0.55, "charge": -0.63, "hydrogen_bonds_accepted": 0, "angle_from_the_leaving_atom": 96}, {"atoms": "Si6–O11", "group": "OH(O)", "length_ang": 1.896, "bond_order": 0.41, "charge": -0.43, "hydrogen_bonds_accepted": 0, "angle_from_the_leaving_atom": 94}], "other_changing_bonds": [{"atoms": "O11–H16", "length_ang": 1.153, "bond_order": 0.48}, {"atoms": "O14–H16", "length_ang": 1.274, "bond_order": 0.36}]}, {"point": "intermediate 2", "what": "an adduct", "molecules": "Si₂H₄O₆F₃⁻ + 3 H₂O", "free_energy_at_25_C_kJ_per_mol": {"ωB97M-V": -53.5, "PBE0-D3(BJ)": -51.6, "r²SCAN-D4": -57.1, "LC-ωPBE-D3(BJ)": -50.0, "ωB97M-V in C-PCM": -61.2}, "energy_without_thermal_terms_by_ωB97M-V_kJ_per_mol": -144.8, "centre": "Si6", "centre's_charge": 2.02, "centre's_neighbours": [{"atoms": "Si6–O5", "group": "O(Si), which leaves", "length_ang": 1.644, "bond_order": 0.68, "charge": -1.03, "hydrogen_bonds_accepted": 0}, {"atoms": "Si6–F7", "group": "F", "length_ang": 1.638, "bond_order": 0.6, "charge": -0.6, "hydrogen_bonds_accepted": 0, "angle_from_the_leaving_atom": 117}, {"atoms": "Si6–F8", "group": "F", "length_ang": 1.643, "bond_order": 0.58, "charge": -0.6, "hydrogen_bonds_accepted": 0, "angle_from_the_leaving_atom": 121}, {"atoms": "Si6–F9", "group": "F", "length_ang": 1.686, "bond_order": 0.53, "charge": -0.64, "hydrogen_bonds_accepted": 0, "angle_from_the_leaving_atom": 93}, {"atoms": "Si6–O11", "group": "O(O)", "length_ang": 1.79, "bond_order": 0.52, "charge": -0.55, "hydrogen_bonds_accepted": 1, "angle_from_the_leaving_atom": 96}], "imaginary_modes_counted_as_real_per_cm": ["17i"]}, {"point": "saddle 3", "what": "Between the two ends of its descents, Si6–O14 forms.", "unstable_mode_per_cm": "76i", "that_mode_mostly_changes": ["Si6–O14"], "free_energy_at_25_C_kJ_per_mol": {"ωB97M-V": -32.1, "PBE0-D3(BJ)": -22.2, "r²SCAN-D4": -31.3, "LC-ωPBE-D3(BJ)": -24.1, "ωB97M-V in C-PCM": -38.7}, "energy_without_thermal_terms_by_ωB97M-V_kJ_per_mol": -119.2, "centre": "Si6", "centre's_charge": 1.99, "centre's_neighbours": [{"atoms": "Si6–O5", "group": "O(Si), which leaves", "length_ang": 1.664, "bond_order": 0.65, "charge": -1.02, "hydrogen_bonds_accepted": 0}, {"atoms": "Si6–F7", "group": "F", "length_ang": 1.633, "bond_order": 0.59, "charge": -0.61, "hydrogen_bonds_accepted": 0, "angle_from_the_leaving_atom": 108}, {"atoms": "Si6–F8", "group": "F", "length_ang": 1.694, "bond_order": 0.52, "charge": -0.61, "hydrogen_bonds_accepted": 1, "angle_from_the_leaving_atom": 92}, {"atoms": "Si6–F9", "group": "F", "length_ang": 1.659, "bond_order": 0.57, "charge": -0.6, "hydrogen_bonds_accepted": 0, "angle_from_the_leaving_atom": 148}, {"atoms": "Si6–O11", "group": "O(O)", "length_ang": 1.769, "bond_order": 0.55, "charge": -0.53, "hydrogen_bonds_accepted": 1, "angle_from_the_leaving_atom": 85}, {"atoms": "Si6–O14", "group": "OH₂", "length_ang": 2.912, "bond_order": 0.06, "charge": -0.8, "hydrogen_bonds_accepted": 0, "angle_from_the_leaving_atom": 78}]}, {"point": "intermediate 3", "what": "an adduct", "molecules": "Si₂H₆O₇F₃⁻ + 2 H₂O", "free_energy_at_25_C_kJ_per_mol": {"ωB97M-V": -41.1, "PBE0-D3(BJ)": -30.1, "r²SCAN-D4": -41.4, "LC-ωPBE-D3(BJ)": -35.4, "ωB97M-V in C-PCM": -45.4}, "energy_without_thermal_terms_by_ωB97M-V_kJ_per_mol": -138.0, "centre": "Si6", "centre's_charge": 1.93, "centre's_neighbours": [{"atoms": "Si6–O5", "group": "O(Si), which leaves", "length_ang": 1.705, "bond_order": 0.58, "charge": -1.04, "hydrogen_bonds_accepted": 0}, {"atoms": "Si6–F7", "group": "F", "length_ang": 1.683, "bond_order": 0.53, "charge": -0.64, "hydrogen_bonds_accepted": 0, "angle_from_the_leaving_atom": 93}, {"atoms": "Si6–F8", "group": "F", "length_ang": 1.704, "bond_order": 0.51, "charge": -0.62, "hydrogen_bonds_accepted": 1, "angle_from_the_leaving_atom": 97}, {"atoms": "Si6–F9", "group": "F", "length_ang": 1.708, "bond_order": 0.5, "charge": -0.62, "hydrogen_bonds_accepted": 0, "angle_from_the_leaving_atom": 171}, {"atoms": "Si6–O10", "group": "O(O)", "length_ang": 1.806, "bond_order": 0.51, "charge": -0.53, "hydrogen_bonds_accepted": 1, "angle_from_the_leaving_atom": 87}, {"atoms": "Si6–O13", "group": "OH₂", "length_ang": 1.921, "bond_order": 0.38, "charge": -0.69, "hydrogen_bonds_accepted": 0, "angle_from_the_leaving_atom": 87}]}, {"point": "saddle 4", "what": "Between the two ends of its descents, H19 moves from O13 to O12 and H23 moves from O12 to O14.", "unstable_mode_per_cm": "565i", "that_mode_mostly_changes": ["O12–H23", "O14–H23"], "free_energy_at_25_C_kJ_per_mol": {"ωB97M-V": -8.4, "PBE0-D3(BJ)": -3.6, "r²SCAN-D4": -20.0, "LC-ωPBE-D3(BJ)": -7.3, "ωB97M-V in C-PCM": -5.7}, "energy_without_thermal_terms_by_ωB97M-V_kJ_per_mol": -103.8, "centre": "Si6", "centre's_charge": 1.91, "centre's_neighbours": [{"atoms": "Si6–O5", "group": "O(Si), which leaves", "length_ang": 1.794, "bond_order": 0.49, "charge": -1.0, "hydrogen_bonds_accepted": 1}, {"atoms": "Si6–F7", "group": "F", "length_ang": 1.696, "bond_order": 0.51, "charge": -0.65, "hydrogen_bonds_accepted": 0, "angle_from_the_leaving_atom": 89}, {"atoms": "Si6–F8", "group": "F", "length_ang": 1.719, "bond_order": 0.48, "charge": -0.62, "hydrogen_bonds_accepted": 1, "angle_from_the_leaving_atom": 91}, {"atoms": "Si6–F9", "group": "F", "length_ang": 1.712, "bond_order": 0.51, "charge": -0.65, "hydrogen_bonds_accepted": 0, "angle_from_the_leaving_atom": 178}, {"atoms": "Si6–O10", "group": "O(O)", "length_ang": 1.825, "bond_order": 0.5, "charge": -0.58, "hydrogen_bonds_accepted": 0, "angle_from_the_leaving_atom": 91}, {"atoms": "Si6–O13", "group": "OH", "length_ang": 1.786, "bond_order": 0.52, "charge": -0.84, "hydrogen_bonds_accepted": 2, "angle_from_the_leaving_atom": 90}], "other_changing_bonds": [{"atoms": "O12–H19", "length_ang": 1.029, "bond_order": 0.65}, {"atoms": "O12–H23", "length_ang": 1.237, "bond_order": 0.39}, {"atoms": "O13–H19", "length_ang": 1.54, "bond_order": 0.18}, {"atoms": "O14–H23", "length_ang": 1.183, "bond_order": 0.44}]}, {"point": "intermediate 4", "what": "an adduct", "molecules": "Si₂H₅O₇F₃²⁻ + H₃O⁺ + H₂O", "free_energy_at_25_C_kJ_per_mol": {"ωB97M-V": -10.1, "PBE0-D3(BJ)": -4.0, "r²SCAN-D4": -19.6, "LC-ωPBE-D3(BJ)": -8.1, "ωB97M-V in C-PCM": -9.7}, "energy_without_thermal_terms_by_ωB97M-V_kJ_per_mol": -107.0, "centre": "Si6", "centre's_charge": 1.92, "centre's_neighbours": [{"atoms": "Si6–O5", "group": "O(Si), which leaves", "length_ang": 1.825, "bond_order": 0.46, "charge": -0.97, "hydrogen_bonds_accepted": 1}, {"atoms": "Si6–F7", "group": "F", "length_ang": 1.693, "bond_order": 0.52, "charge": -0.65, "hydrogen_bonds_accepted": 0, "angle_from_the_leaving_atom": 88}, {"atoms": "Si6–F8", "group": "F", "length_ang": 1.717, "bond_order": 0.48, "charge": -0.62, "hydrogen_bonds_accepted": 1, "angle_from_the_leaving_atom": 90}, {"atoms": "Si6–F9", "group": "F", "length_ang": 1.707, "bond_order": 0.51, "charge": -0.65, "hydrogen_bonds_accepted": 0, "angle_from_the_leaving_atom": 179}, {"atoms": "Si6–O10", "group": "O(O)", "length_ang": 1.82, "bond_order": 0.5, "charge": -0.58, "hydrogen_bonds_accepted": 0, "angle_from_the_leaving_atom": 89}, {"atoms": "Si6–O13", "group": "OH", "length_ang": 1.771, "bond_order": 0.54, "charge": -0.86, "hydrogen_bonds_accepted": 2, "angle_from_the_leaving_atom": 89}]}, {"point": "saddle 5", "what": "Between the two ends of its descents, H22 moves from O14 to O5.", "unstable_mode_per_cm": "21, which isn't imaginary", "that_mode_mostly_changes": ["O5–H22", "O14–H22"], "free_energy_at_25_C_kJ_per_mol": {"ωB97M-V": -10.0, "PBE0-D3(BJ)": -3.9, "r²SCAN-D4": -19.4, "LC-ωPBE-D3(BJ)": -7.9, "ωB97M-V in C-PCM": -10.0}, "energy_without_thermal_terms_by_ωB97M-V_kJ_per_mol": -107.2, "centre": "Si6", "centre's_charge": 1.92, "centre's_neighbours": [{"atoms": "Si6–O5", "group": "O(Si), which leaves", "length_ang": 1.83, "bond_order": 0.46, "charge": -0.96, "hydrogen_bonds_accepted": 1}, {"atoms": "Si6–F7", "group": "F", "length_ang": 1.692, "bond_order": 0.52, "charge": -0.65, "hydrogen_bonds_accepted": 0, "angle_from_the_leaving_atom": 88}, {"atoms": "Si6–F8", "group": "F", "length_ang": 1.716, "bond_order": 0.48, "charge": -0.62, "hydrogen_bonds_accepted": 1, "angle_from_the_leaving_atom": 90}, {"atoms": "Si6–F9", "group": "F", "length_ang": 1.706, "bond_order": 0.51, "charge": -0.65, "hydrogen_bonds_accepted": 0, "angle_from_the_leaving_atom": 179}, {"atoms": "Si6–O10", "group": "O(O)", "length_ang": 1.819, "bond_order": 0.5, "charge": -0.58, "hydrogen_bonds_accepted": 0, "angle_from_the_leaving_atom": 89}, {"atoms": "Si6–O13", "group": "OH", "length_ang": 1.77, "bond_order": 0.54, "charge": -0.86, "hydrogen_bonds_accepted": 2, "angle_from_the_leaving_atom": 89}], "other_changing_bonds": [{"atoms": "O5–H22", "length_ang": 1.337, "bond_order": 0.29}, {"atoms": "O14–H22", "length_ang": 1.108, "bond_order": 0.53}]}, {"point": "intermediate 5", "what": "an adduct", "molecules": "Si₂H₆O₇F₃⁻ + 2 H₂O", "free_energy_at_25_C_kJ_per_mol": {"ωB97M-V": -21.4, "PBE0-D3(BJ)": -11.7, "r²SCAN-D4": -24.6, "LC-ωPBE-D3(BJ)": -16.6, "ωB97M-V in C-PCM": -29.0}, "energy_without_thermal_terms_by_ωB97M-V_kJ_per_mol": -119.2, "centre": "Si6", "centre's_charge": 1.93, "centre's_neighbours": [{"atoms": "Si6–O5", "group": "OH(Si), which leaves", "length_ang": 1.932, "bond_order": 0.36, "charge": -0.85, "hydrogen_bonds_accepted": 0}, {"atoms": "Si6–F7", "group": "F", "length_ang": 1.68, "bond_order": 0.53, "charge": -0.64, "hydrogen_bonds_accepted": 0, "angle_from_the_leaving_atom": 86}, {"atoms": "Si6–F8", "group": "F", "length_ang": 1.704, "bond_order": 0.5, "charge": -0.62, "hydrogen_bonds_accepted": 1, "angle_from_the_leaving_atom": 88}, {"atoms": "Si6–F9", "group": "F", "length_ang": 1.683, "bond_order": 0.53, "charge": -0.64, "hydrogen_bonds_accepted": 0, "angle_from_the_leaving_atom": 179}, {"atoms": "Si6–O10", "group": "O(O)", "length_ang": 1.799, "bond_order": 0.52, "charge": -0.57, "hydrogen_bonds_accepted": 0, "angle_from_the_leaving_atom": 86}, {"atoms": "Si6–O13", "group": "OH", "length_ang": 1.751, "bond_order": 0.56, "charge": -0.86, "hydrogen_bonds_accepted": 2, "angle_from_the_leaving_atom": 87}]}, {"point": "saddle 6", "what": "Between the two ends of its descents, Si6–O5 breaks.", "unstable_mode_per_cm": "56i", "that_mode_mostly_changes": ["O5–Si6"], "free_energy_at_25_C_kJ_per_mol": {"ωB97M-V": -14.9, "PBE0-D3(BJ)": -4.5, "r²SCAN-D4": -15.5, "LC-ωPBE-D3(BJ)": -7.1, "ωB97M-V in C-PCM": -22.5}, "energy_without_thermal_terms_by_ωB97M-V_kJ_per_mol": -112.0, "centre": "Si6", "centre's_charge": 1.97, "centre's_neighbours": [{"atoms": "Si6–O5", "group": "OH(Si), which leaves", "length_ang": 2.379, "bond_order": 0.17, "charge": -0.88, "hydrogen_bonds_accepted": 0}, {"atoms": "Si6–F7", "group": "F", "length_ang": 1.671, "bond_order": 0.55, "charge": -0.63, "hydrogen_bonds_accepted": 0, "angle_from_the_leaving_atom": 80}, {"atoms": "Si6–F8", "group": "F", "length_ang": 1.663, "bond_order": 0.55, "charge": -0.62, "hydrogen_bonds_accepted": 0, "angle_from_the_leaving_atom": 80}, {"atoms": "Si6–F9", "group": "F", "length_ang": 1.653, "bond_order": 0.56, "charge": -0.62, "hydrogen_bonds_accepted": 0, "angle_from_the_leaving_atom": 176}, {"atoms": "Si6–O10", "group": "O(O)", "length_ang": 1.772, "bond_order": 0.55, "charge": -0.54, "hydrogen_bonds_accepted": 1, "angle_from_the_leaving_atom": 85}, {"atoms": "Si6–O13", "group": "OH", "length_ang": 1.718, "bond_order": 0.6, "charge": -0.88, "hydrogen_bonds_accepted": 2, "angle_from_the_leaving_atom": 84}]}, {"point": "the products' complex", "molecules": "SiH₂O₃F₃⁻ + SiH₄O₄ + 2 H₂O", "free_energy_at_25_C_kJ_per_mol": {"ωB97M-V": -45.6, "PBE0-D3(BJ)": -40.0, "r²SCAN-D4": -48.3, "LC-ωPBE-D3(BJ)": -39.1, "ωB97M-V in C-PCM": -50.1}, "energy_without_thermal_terms_by_ωB97M-V_kJ_per_mol": -138.6, "centre": "Si6", "centre's_charge": 2.0, "centre's_neighbours": [{"atoms": "Si6–O5", "group": "OH(Si), which leaves", "length_ang": 3.874, "bond_order": 0, "charge": -0.91, "hydrogen_bonds_accepted": 1}, {"atoms": "Si6–F7", "group": "F", "length_ang": 1.635, "bond_order": 0.6, "charge": -0.6, "hydrogen_bonds_accepted": 0}, {"atoms": "Si6–F8", "group": "F", "length_ang": 1.691, "bond_order": 0.51, "charge": -0.64, "hydrogen_bonds_accepted": 0}, {"atoms": "Si6–F9", "group": "F", "length_ang": 1.687, "bond_order": 0.51, "charge": -0.61, "hydrogen_bonds_accepted": 1}, {"atoms": "Si6–O10", "group": "O(O)", "length_ang": 1.712, "bond_order": 0.63, "charge": -0.55, "hydrogen_bonds_accepted": 1}, {"atoms": "Si6–O13", "group": "OH", "length_ang": 1.673, "bond_order": 0.68, "charge": -0.88, "hydrogen_bonds_accepted": 1}]}], "barrier": {"at_25_C_kJ_per_mol": {"ωB97M-V": 45.2, "PBE0-D3(BJ)": 48.0, "r²SCAN-D4": 41.6, "LC-ωPBE-D3(BJ)": 42.9, "ωB97M-V in C-PCM": 55.5}, "range_over_the_methods_kJ_per_mol": 13.9, "that_range_as_percent_of_ωB97M-V's_barrier": 31, "by_ωB97M-V_it_runs": "from intermediate 2 to saddle 4", "its_parts_by_ωB97M-V_kJ_per_mol": {"energy_in_a_vacuum": 118.8, "the_continuum": -77.8, "zero_point_energy": -5.2, "thermal_enthalpy": -7.2, "minus_T_times_entropy": 16.5}, "the_same_rise_by_the_structures'_B3LYP-D4_kJ_per_mol": 52.3}, "rates": [{"celsius": 25, "barrier_by_ωB97M-V_kJ_per_mol": 45.2, "log10_of_the_rate_per_second_with_1_mol_per_L_of_etchant": {"ωB97M-V": 4.9, "PBE0-D3(BJ)": 4.4, "r²SCAN-D4": 5.5, "LC-ωPBE-D3(BJ)": 5.3, "ωB97M-V in C-PCM": 3.1}}, {"celsius": 80, "barrier_by_ωB97M-V_kJ_per_mol": 47.7, "log10_of_the_rate_per_second_with_1_mol_per_L_of_etchant": {"ωB97M-V": 5.8, "PBE0-D3(BJ)": 5.4, "r²SCAN-D4": 6.5, "LC-ωPBE-D3(BJ)": 6.2, "ωB97M-V in C-PCM": 4.3}}], "another_path": {"mechanism": "associative: the centre takes a new group, and the bond breaks afterwards", "points": ["the reactants' complex", "saddle 1", "intermediate 1", "saddle 2", "intermediate 2", "saddle 3", "intermediate 3", {"point": "saddle 7", "what": "Between the two ends of its descents, H19 moves from O13 to O12, H23 moves from O12 to O14 and H24 moves from O14 to O10.", "unstable_mode_per_cm": "657i", "that_mode_mostly_changes": ["O14–H23", "O12–H23"], "free_energy_at_25_C_kJ_per_mol": {"ωB97M-V": -9.8, "PBE0-D3(BJ)": -5.8, "r²SCAN-D4": -22.2, "LC-ωPBE-D3(BJ)": -9.3, "ωB97M-V in C-PCM": -12.0}, "energy_without_thermal_terms_by_ωB97M-V_kJ_per_mol": -99.1, "centre": "Si6", "centre's_charge": 1.91, "centre's_neighbours": [{"atoms": "Si6–O5", "group": "O(Si), which leaves", "length_ang": 1.728, "bond_order": 0.55, "charge": -1.03, "hydrogen_bonds_accepted": 0}, {"atoms": "Si6–F7", "group": "F", "length_ang": 1.738, "bond_order": 0.47, "charge": -0.63, "hydrogen_bonds_accepted": 1, "angle_from_the_leaving_atom": 92}, {"atoms": "Si6–F8", "group": "F", "length_ang": 1.699, "bond_order": 0.51, "charge": -0.65, "hydrogen_bonds_accepted": 0, "angle_from_the_leaving_atom": 94}, {"atoms": "Si6–F9", "group": "F", "length_ang": 1.728, "bond_order": 0.48, "charge": -0.63, "hydrogen_bonds_accepted": 1, "angle_from_the_leaving_atom": 175}, {"atoms": "Si6–O10", "group": "O(O)", "length_ang": 1.859, "bond_order": 0.46, "charge": -0.52, "hydrogen_bonds_accepted": 1, "angle_from_the_leaving_atom": 87}, {"atoms": "Si6–O13", "group": "OH", "length_ang": 1.773, "bond_order": 0.54, "charge": -0.86, "hydrogen_bonds_accepted": 1, "angle_from_the_leaving_atom": 90}], "other_changing_bonds": [{"atoms": "O10–H24", "length_ang": 1.55, "bond_order": 0.17}, {"atoms": "O12–H19", "length_ang": 1.055, "bond_order": 0.6}, {"atoms": "O12–H23", "length_ang": 1.187, "bond_order": 0.44}, {"atoms": "O13–H19", "length_ang": 1.449, "bond_order": 0.23}, {"atoms": "O14–H23", "length_ang": 1.236, "bond_order": 0.4}, {"atoms": "O14–H24", "length_ang": 1.024, "bond_order": 0.67}]}, {"point": "intermediate 6", "what": "an adduct", "molecules": "Si₂H₆O₇F₃⁻ + 2 H₂O", "free_energy_at_25_C_kJ_per_mol": {"ωB97M-V": -37.5, "PBE0-D3(BJ)": -27.0, "r²SCAN-D4": -36.0, "LC-ωPBE-D3(BJ)": -31.6, "ωB97M-V in C-PCM": -46.8}, "energy_without_thermal_terms_by_ωB97M-V_kJ_per_mol": -133.6, "centre": "Si6", "centre's_charge": 1.95, "centre's_neighbours": [{"atoms": "Si6–O5", "group": "O(Si), which leaves", "length_ang": 1.71, "bond_order": 0.59, "charge": -1.04, "hydrogen_bonds_accepted": 0}, {"atoms": "Si6–F7", "group": "F", "length_ang": 1.693, "bond_order": 0.53, "charge": -0.64, "hydrogen_bonds_accepted": 0, "angle_from_the_leaving_atom": 171}, {"atoms": "Si6–F8", "group": "F", "length_ang": 1.679, "bond_order": 0.53, "charge": -0.63, "hydrogen_bonds_accepted": 0, "angle_from_the_leaving_atom": 90}, {"atoms": "Si6–F9", "group": "F", "length_ang": 1.682, "bond_order": 0.52, "charge": -0.6, "hydrogen_bonds_accepted": 1, "angle_from_the_leaving_atom": 96}, {"atoms": "Si6–O10", "group": "OH(O)", "length_ang": 2.156, "bond_order": 0.25, "charge": -0.38, "hydrogen_bonds_accepted": 0, "angle_from_the_leaving_atom": 86}, {"atoms": "Si6–O13", "group": "OH", "length_ang": 1.749, "bond_order": 0.57, "charge": -0.87, "hydrogen_bonds_accepted": 2, "angle_from_the_leaving_atom": 91}]}, {"point": "saddle 8", "what": "Between the two ends of its descents, H19 moves from O11 to O12 and H21 moves from O12 to O13.", "unstable_mode_per_cm": "524i", "that_mode_mostly_changes": ["O12–H21", "O13–H21"], "free_energy_at_25_C_kJ_per_mol": {"ωB97M-V": -8.0, "PBE0-D3(BJ)": -3.4, "r²SCAN-D4": -19.4, "LC-ωPBE-D3(BJ)": -8.4, "ωB97M-V in C-PCM": -7.4}, "energy_without_thermal_terms_by_ωB97M-V_kJ_per_mol": -99.8, "centre": "Si6", "centre's_charge": 1.91, "centre's_neighbours": [{"atoms": "Si6–O5", "group": "O(Si), which leaves", "length_ang": 1.801, "bond_order": 0.49, "charge": -1.0, "hydrogen_bonds_accepted": 1}, {"atoms": "Si6–F7", "group": "F", "length_ang": 1.709, "bond_order": 0.51, "charge": -0.65, "hydrogen_bonds_accepted": 0, "angle_from_the_leaving_atom": 179}, {"atoms": "Si6–F8", "group": "F", "length_ang": 1.715, "bond_order": 0.49, "charge": -0.64, "hydrogen_bonds_accepted": 0, "angle_from_the_leaving_atom": 89}, {"atoms": "Si6–F9", "group": "F", "length_ang": 1.694, "bond_order": 0.51, "charge": -0.64, "hydrogen_bonds_accepted": 0, "angle_from_the_leaving_atom": 91}, {"atoms": "Si6–O11", "group": "O(O)", "length_ang": 1.84, "bond_order": 0.47, "charge": -0.52, "hydrogen_bonds_accepted": 1, "angle_from_the_leaving_atom": 91}, {"atoms": "Si6–O14", "group": "OH", "length_ang": 1.773, "bond_order": 0.53, "charge": -0.88, "hydrogen_bonds_accepted": 2, "angle_from_the_leaving_atom": 89}], "other_changing_bonds": [{"atoms": "O11–H19", "length_ang": 1.518, "bond_order": 0.19}, {"atoms": "O12–H19", "length_ang": 1.032, "bond_order": 0.65}, {"atoms": "O12–H21", "length_ang": 1.249, "bond_order": 0.38}, {"atoms": "O13–H21", "length_ang": 1.171, "bond_order": 0.46}]}, "intermediate 4", "saddle 5", "intermediate 5", "saddle 6", "the products' complex"], "barrier_at_25_C_kJ_per_mol": {"ωB97M-V": 45.5, "PBE0-D3(BJ)": 48.2, "r²SCAN-D4": 41.6, "LC-ωPBE-D3(BJ)": 42.9, "ωB97M-V in C-PCM": 53.8}}, "other_minima": [{"point": "intermediate 7", "what": "an adduct", "molecules": "Si₂H₄O₅F₃⁻ + H₂O₂ + 2 H₂O", "free_energy_at_25_C_kJ_per_mol": {"ωB97M-V": -66.7, "PBE0-D3(BJ)": -62.8, "r²SCAN-D4": -65.6, "LC-ωPBE-D3(BJ)": -62.5, "ωB97M-V in C-PCM": -72.4}, "energy_without_thermal_terms_by_ωB97M-V_kJ_per_mol": -159.9, "centre": "Si6", "centre's_charge": 2.01, "centre's_neighbours": [{"atoms": "Si6–O5", "group": "O(Si), which leaves", "length_ang": 1.651, "bond_order": 0.68, "charge": -1.03, "hydrogen_bonds_accepted": 0}, {"atoms": "Si6–F7", "group": "F", "length_ang": 1.699, "bond_order": 0.51, "charge": -0.65, "hydrogen_bonds_accepted": 0, "angle_from_the_leaving_atom": 92}, {"atoms": "Si6–F8", "group": "F", "length_ang": 1.64, "bond_order": 0.59, "charge": -0.6, "hydrogen_bonds_accepted": 0, "angle_from_the_leaving_atom": 117}, {"atoms": "Si6–F9", "group": "F", "length_ang": 1.727, "bond_order": 0.46, "charge": -0.62, "hydrogen_bonds_accepted": 1, "angle_from_the_leaving_atom": 92}, {"atoms": "Si6–O12", "group": "OH", "length_ang": 1.674, "bond_order": 0.69, "charge": -0.88, "hydrogen_bonds_accepted": 1, "angle_from_the_leaving_atom": 122}]}], "ways_into_side_wells": [{"from": "intermediate 3", "to": "intermediate 7", "point": "saddle 9", "what": "Between the two ends of its descents, Si6–O10 breaks, H19 moves from O13 to O12, H23 moves from O12 to O14 and H24 moves from O14 to O10.", "unstable_mode_per_cm": "420i", "that_mode_mostly_changes": ["O12–H23", "O14–H23"], "free_energy_at_25_C_kJ_per_mol": {"ωB97M-V": -2.8, "PBE0-D3(BJ)": -0.1, "r²SCAN-D4": -16.0, "LC-ωPBE-D3(BJ)": -1.9, "ωB97M-V in C-PCM": -5.5}, "energy_without_thermal_terms_by_ωB97M-V_kJ_per_mol": -97.4, "centre": "Si6", "centre's_charge": 1.92, "centre's_neighbours": [{"atoms": "Si6–O5", "group": "O(Si), which leaves", "length_ang": 1.732, "bond_order": 0.55, "charge": -1.03, "hydrogen_bonds_accepted": 0}, {"atoms": "Si6–F7", "group": "F", "length_ang": 1.721, "bond_order": 0.49, "charge": -0.66, "hydrogen_bonds_accepted": 0, "angle_from_the_leaving_atom": 179}, {"atoms": "Si6–F8", "group": "F", "length_ang": 1.73, "bond_order": 0.48, "charge": -0.62, "hydrogen_bonds_accepted": 1, "angle_from_the_leaving_atom": 91}, {"atoms": "Si6–F9", "group": "F", "length_ang": 1.698, "bond_order": 0.51, "charge": -0.65, "hydrogen_bonds_accepted": 0, "angle_from_the_leaving_atom": 91}, {"atoms": "Si6–O10", "group": "O(O)", "length_ang": 1.902, "bond_order": 0.42, "charge": -0.5, "hydrogen_bonds_accepted": 1, "angle_from_the_leaving_atom": 92}, {"atoms": "Si6–O13", "group": "OH", "length_ang": 1.749, "bond_order": 0.56, "charge": -0.88, "hydrogen_bonds_accepted": 1, "angle_from_the_leaving_atom": 91}], "other_changing_bonds": [{"atoms": "O10–H24", "length_ang": 1.45, "bond_order": 0.23}, {"atoms": "O12–H23", "length_ang": 1.29, "bond_order": 0.35}, {"atoms": "O13–H19", "length_ang": 1.578, "bond_order": 0.16}, {"atoms": "O14–H23", "length_ang": 1.143, "bond_order": 0.49}, {"atoms": "O14–H24", "length_ang": 1.054, "bond_order": 0.61}]}, {"from": "intermediate 4", "to": "intermediate 7", "point": "saddle 10", "what": "Between the two ends of its descents, Si6–O10 breaks, H23 moves from O12 to O14 and H24 moves from O14 to O10.", "unstable_mode_per_cm": "586i", "that_mode_mostly_changes": ["O14–H23", "O12–H23"], "free_energy_at_25_C_kJ_per_mol": {"ωB97M-V": 8.5, "PBE0-D3(BJ)": 14.2, "r²SCAN-D4": -2.1, "LC-ωPBE-D3(BJ)": 11.3, "ωB97M-V in C-PCM": 13.2}, "energy_without_thermal_terms_by_ωB97M-V_kJ_per_mol": -86.9, "centre": "Si6", "centre's_charge": 1.91, "centre's_neighbours": [{"atoms": "Si6–O5", "group": "O(Si), which leaves", "length_ang": 1.732, "bond_order": 0.55, "charge": -1.03, "hydrogen_bonds_accepted": 0}, {"atoms": "Si6–F7", "group": "F", "length_ang": 1.72, "bond_order": 0.5, "charge": -0.66, "hydrogen_bonds_accepted": 0, "angle_from_the_leaving_atom": 178}, {"atoms": "Si6–F8", "group": "F", "length_ang": 1.731, "bond_order": 0.47, "charge": -0.63, "hydrogen_bonds_accepted": 1, "angle_from_the_leaving_atom": 92}, {"atoms": "Si6–F9", "group": "F", "length_ang": 1.742, "bond_order": 0.45, "charge": -0.61, "hydrogen_bonds_accepted": 1, "angle_from_the_leaving_atom": 91}, {"atoms": "Si6–O10", "group": "O(O)", "length_ang": 1.895, "bond_order": 0.44, "charge": -0.5, "hydrogen_bonds_accepted": 1, "angle_from_the_leaving_atom": 92}, {"atoms": "Si6–O13", "group": "OH", "length_ang": 1.727, "bond_order": 0.62, "charge": -0.96, "hydrogen_bonds_accepted": 0, "angle_from_the_leaving_atom": 90}], "other_changing_bonds": [{"atoms": "O10–H24", "length_ang": 1.514, "bond_order": 0.19}, {"atoms": "O12–H23", "length_ang": 1.2, "bond_order": 0.43}, {"atoms": "O14–H23", "length_ang": 1.22, "bond_order": 0.41}, {"atoms": "O14–H24", "length_ang": 1.034, "bond_order": 0.64}]}], "net_reaction": {"about": "That bond's reaction with the neutral reagent, between separate molecules in the continuum with no explicit water, each at 1 mol/L but for water, which is pure. Against eight measured equilibria, ωB97M-V's net reactions are 28 kJ/mol (109%) too favourable for the four in which HF replaces a borate's OH, and 6 (47%) off on average for the rest.", "smiles": "OO + O[Si](O)(O)O[Si](F)(F)F >> OO[Si](F)(F)F + O[Si](O)(O)O", "free_energy_at_25_C_kJ_per_mol": {"ωB97M-V": 40.4, "PBE0-D3(BJ)": 42.5, "r²SCAN-D4": 38.2, "LC-ωPBE-D3(BJ)": 45.6, "CCSD(T)": 41.3, "ωB97M-V in C-PCM": 40.9}, "energy_without_thermal_terms_by_ωB97M-V_kJ_per_mol": 45.0}, "starts_in_the_search": 10430, "doubts": ["Some of these results are doubtful; see the notes after them."], "series": ["Si–OSi(OH)₃, with OH or F on the centre, in which what changes is the number of F groups on the centre", "SiF–OSi(OH)₃, with F or OSi(OH)₃ on the centre, in which what changes is the number of OSi(OH)₃ groups on the centre", "SiF₃ bound to another Si through O, in which what changes is the group that leaves", "SiF₃ bound to a glass's dopant through O, in which what changes is the group that leaves", "MF₃–OM(OH)₃, in which what changes is the element M", "MF₃–OSi(OH)₃, in which what changes is the element M", "SiF₃–OSi(OH)₃ with each etchant"], "structures_ang": {"the separate cluster": ["O -0.281 1.280 1.276", "Si -0.908 -0.029 0.536", "O -2.305 0.234 -0.246", "O -1.263 -1.268 1.523", "O 0.275 -0.456 -0.522", "Si 1.671 -0.263 -1.237", "F 1.926 1.240 -1.670", "F 1.758 -1.148 -2.545", "F 2.882 -0.685 -0.307", "H -0.795 1.749 1.951", "H -2.367 0.950 -0.896", "H -0.592 -1.604 2.136"], "the reactants' complex": ["O 1.564 1.680 0.143", "Si 0.832 1.152 -1.223", "O -0.748 1.229 -1.271", "O 1.594 2.028 -2.399", "O 1.330 -0.432 -1.439", "Si 1.520 -1.963 -1.154", "F 0.614 -2.934 -2.026", "F 1.489 -2.413 0.372", "F 3.002 -2.373 -1.604", "O -1.970 -1.024 -1.097", "O -1.063 -1.719 -0.215", "O -1.994 2.050 0.888", "O 1.331 0.061 2.301", "O -1.372 -0.279 2.054", "H 1.496 1.103 0.948", "H -1.204 -1.263 0.657", "H 1.126 2.119 -3.242", "H -1.499 -0.124 -1.223", "H -1.533 1.792 0.028", "H -2.929 2.151 0.657", "H 1.726 -0.791 2.062", "H 0.358 -0.109 2.306", "H -1.975 -0.540 2.766", "H -1.698 0.600 1.710"], "saddle 1": ["O 1.610 1.363 0.546", "Si 1.228 0.760 -0.932", "O -0.295 0.896 -1.353", "O 2.313 1.531 -1.912", "O 1.679 -0.842 -0.953", "Si 1.462 -2.412 -0.825", "F 0.762 -3.193 -2.037", "F 1.295 -3.063 0.634", "F 2.974 -2.963 -1.095", "O -1.494 -1.337 -1.287", "O -0.673 -2.048 -0.347", "O -0.619 1.530 2.130", "O -1.978 2.383 -0.008", "O -1.233 -1.109 2.006", "H 0.871 1.437 1.197", "H -0.898 -1.649 0.562", "H 2.317 1.279 -2.847", "H -1.032 -0.410 -1.343", "H -1.203 1.971 1.453", "H -0.690 2.049 2.945", "H -1.847 3.311 -0.256", "H -1.330 1.858 -0.578", "H -2.179 -1.200 2.195", "H -1.039 -0.141 2.104"], "intermediate 1": ["O 0.349 2.201 -0.243", "Si 1.214 0.981 -0.933", "O 0.439 0.114 -2.016", "O 2.535 1.693 -1.622", "O 1.743 0.020 0.308", "Si 1.561 -1.265 1.264", "F 0.419 -1.240 2.424", "F 2.753 -0.877 2.351", "F 2.291 -2.652 0.857", "O 0.297 -2.248 -1.143", "O 0.063 -1.957 0.245", "O -2.170 0.340 -2.114", "O -2.100 -0.757 0.343", "O -1.258 1.376 1.867", "H -0.240 1.962 0.508", "H -1.917 0.021 0.922", "H 3.033 2.325 -1.083", "H 0.364 -1.293 -1.567", "H -2.230 -0.372 -0.569", "H -1.164 0.284 -2.158", "H -0.887 -1.444 0.295", "H -0.734 1.022 2.604", "H -1.867 2.015 2.269", "H -2.494 -0.250 -2.811"], "saddle 2": ["O 1.574 1.453 0.691", "Si 0.888 1.388 -0.803", "O -0.666 1.723 -0.874", "O 1.834 2.439 -1.660", "O 1.167 -0.133 -1.398", "Si 0.700 -1.678 -1.504", "F -0.043 -2.174 -2.861", "F 0.776 -2.619 -0.169", "F 2.162 -2.269 -2.041", "O -1.841 -0.415 -1.578", "O -1.041 -1.348 -0.830", "O -1.987 1.760 1.378", "O 1.190 -0.820 2.251", "O -1.423 -0.824 1.509", "H 1.461 0.668 1.272", "H -1.223 -1.114 0.284", "H 1.448 2.807 -2.468", "H -1.410 0.498 -1.326", "H -2.915 1.961 1.182", "H -1.499 1.837 0.496", "H 1.566 -1.615 1.836", "H 1.509 -0.828 3.168", "H -0.519 -0.838 1.915", "H -1.707 0.141 1.529"], "intermediate 2": ["O 1.435 1.540 0.863", "Si 1.509 0.871 -0.618", "O 0.227 1.283 -1.551", "O 2.818 1.454 -1.410", "O 1.616 -0.747 -0.521", "Si 0.894 -2.209 -0.313", "F 0.971 -3.250 -1.576", "F 0.118 -2.573 1.089", "F 2.293 -2.901 0.323", "O -0.775 -1.185 -2.191", "O -0.734 -1.674 -0.831", "O -0.255 0.422 2.607", "O -2.204 -0.119 0.770", "O -1.904 2.328 -0.380", "H 0.828 1.125 1.539", "H -2.135 1.493 0.098", "H 3.698 1.188 -1.102", "H -0.496 -0.241 -2.083", "H -3.044 -0.550 0.986", "H -1.017 0.174 2.027", "H -1.720 -0.734 0.152", "H -0.543 1.760 -1.122", "H -1.683 2.967 0.315", "H 0.100 -0.421 2.929"], "saddle 3": ["O -1.512 -0.997 -1.930", "Si -0.444 -1.860 -1.061", "O 0.278 -2.803 -2.197", "O -1.204 -2.805 0.051", "O 0.629 -0.904 -0.310", "Si 1.365 -0.574 1.145", "F 2.895 -1.142 1.091", "F 0.718 -1.974 1.847", "F 1.269 0.134 2.641", "O 2.541 1.884 1.223", "O 1.694 1.014 0.440", "O 0.305 2.595 -1.244", "O -2.062 1.398 -0.864", "O -1.363 0.332 1.609", "H -1.796 -0.116 -1.572", "H 0.821 -3.544 -1.890", "H -0.779 -2.777 0.928", "H -1.685 0.781 0.797", "H 0.660 2.452 -2.134", "H -1.247 1.931 -1.075", "H -2.825 1.942 -1.108", "H 2.042 1.985 2.055", "H -1.134 1.051 2.214", "H 0.833 1.996 -0.655"], "intermediate 3": ["O -2.167 2.306 -1.622", "Si -1.644 1.339 -0.397", "O -0.979 2.416 0.635", "O -2.943 0.579 0.280", "O -0.584 0.232 -0.893", "Si -0.283 -1.440 -0.743", "F -0.555 -1.738 -2.377", "F -1.879 -1.891 -0.353", "F 0.278 -3.041 -0.550", "O 0.097 -1.116 0.992", "O 0.223 -2.255 1.881", "O 2.609 1.163 -0.326", "O 1.538 -1.041 -1.207", "O 1.063 1.162 1.912", "H -2.739 1.906 -2.293", "H -0.256 2.069 1.213", "H -2.875 -0.393 0.228", "H 0.447 -2.978 1.260", "H 1.933 -0.169 -0.868", "H 2.357 1.921 -0.874", "H 2.167 -1.748 -0.989", "H 1.299 1.174 2.851", "H 2.150 1.301 0.539", "H 0.744 0.240 1.699"], "saddle 4": ["O -1.682 1.956 1.872", "Si -1.619 0.447 1.215", "O -1.962 -0.638 2.401", "O -2.800 0.168 0.118", "O -0.136 0.191 0.594", "Si 0.807 1.239 -0.514", "F 2.227 0.713 0.251", "F 0.666 2.572 0.562", "F 1.740 2.209 -1.573", "O -0.735 1.903 -1.229", "O -1.465 0.980 -2.087", "O 1.443 -2.474 -1.009", "O 0.843 -0.083 -1.714", "O 1.088 -1.945 1.313", "H -0.946 2.515 1.554", "H -1.541 -0.510 3.264", "H -2.515 0.397 -0.801", "H -0.770 0.295 -2.260", "H 1.224 -1.532 -1.358", "H 2.380 -2.636 -1.209", "H 1.408 0.159 -2.463", "H 0.592 -1.065 1.126", "H 1.301 -2.313 0.209", "H 0.453 -2.546 1.738"], "intermediate 4": ["O -1.038 2.260 2.003", "Si -1.332 0.769 1.384", "O -1.701 -0.151 2.692", "O -2.624 0.705 0.383", "O 0.024 0.208 0.652", "Si 1.041 1.073 -0.594", "F 2.398 0.281 0.037", "F 1.262 2.388 0.487", "F 2.016 1.857 -1.755", "O -0.427 2.017 -1.111", "O -1.377 1.281 -1.934", "O 0.884 -2.780 -1.084", "O 0.682 -0.223 -1.747", "O 0.775 -2.030 1.314", "H -0.240 2.665 1.611", "H -2.188 -0.975 2.545", "H -2.387 0.885 -0.562", "H -0.841 0.475 -2.160", "H 0.088 -3.257 -1.366", "H 0.771 -1.836 -1.409", "H 1.221 -0.123 -2.546", "H 0.478 -1.004 1.072", "H 1.662 -2.012 1.713", "H 0.853 -2.475 0.374"], "saddle 5": ["O -1.032 2.259 2.004", "Si -1.330 0.769 1.387", "O -1.699 -0.151 2.694", "O -2.623 0.706 0.388", "O 0.026 0.205 0.653", "Si 1.042 1.073 -0.597", "F 2.400 0.283 0.032", "F 1.263 2.387 0.486", "F 2.012 1.861 -1.759", "O -0.429 2.013 -1.106", "O -1.378 1.280 -1.933", "O 0.893 -2.785 -1.091", "O 0.682 -0.222 -1.748", "O 0.765 -2.026 1.314", "H -0.232 2.662 1.613", "H -2.193 -0.971 2.547", "H -2.390 0.882 -0.558", "H -0.841 0.475 -2.159", "H 0.099 -3.262 -1.378", "H 0.779 -1.841 -1.410", "H 1.220 -0.122 -2.548", "H 0.468 -0.989 1.061", "H 1.647 -2.011 1.724", "H 0.852 -2.477 0.383"], "intermediate 5": ["O -1.155 2.246 1.889", "Si -1.363 0.721 1.353", "O -1.690 -0.165 2.683", "O -2.578 0.496 0.296", "O 0.089 0.211 0.694", "Si 1.093 1.157 -0.658", "F 2.461 0.448 0.012", "F 1.205 2.459 0.436", "F 1.982 1.979 -1.827", "O -0.469 1.940 -1.083", "O -1.337 1.194 -1.981", "O 0.653 -2.820 -1.068", "O 0.777 -0.197 -1.722", "O 0.938 -2.047 1.483", "H -0.390 2.700 1.486", "H -2.137 -1.017 2.576", "H -2.344 0.700 -0.645", "H -0.753 0.422 -2.205", "H -0.241 -3.146 -1.256", "H 0.646 -1.864 -1.339", "H 1.361 -0.186 -2.494", "H 0.493 -0.675 1.047", "H 1.876 -2.061 1.729", "H 0.884 -2.496 0.595"], "saddle 6": ["O -2.289 1.432 0.605", "Si -1.668 0.056 1.221", "O -2.209 -0.127 2.756", "O -2.145 -1.313 0.476", "O -0.029 0.207 1.100", "Si 1.237 1.609 -0.346", "F 2.464 1.017 0.621", "F 0.829 2.715 0.826", "F 2.194 2.602 -1.255", "O -0.327 2.057 -1.047", "O -0.675 1.494 -2.337", "O -0.150 -2.111 -1.170", "O 1.274 0.213 -1.346", "O 1.168 -2.191 1.280", "H -1.679 1.825 -0.076", "H -2.192 0.644 3.341", "H -1.524 -1.673 -0.207", "H -0.018 0.764 -2.415", "H 0.333 -1.264 -1.343", "H -0.232 -2.562 -2.023", "H 2.163 -0.144 -1.486", "H 0.499 -0.629 1.233", "H 2.134 -2.172 1.200", "H 0.843 -2.449 0.390"], "the products' complex": ["O -1.300 0.114 2.635", "Si -0.874 1.254 1.559", "O -1.837 1.372 0.247", "O -1.041 2.655 2.399", "O 0.676 0.947 1.109", "Si -0.098 -1.226 -2.003", "F -0.383 -2.642 -2.769", "F 0.597 -0.591 -3.408", "F -0.754 -1.863 -0.586", "O 1.442 -0.957 -1.306", "O 1.691 -1.364 0.054", "O -0.585 -2.420 2.079", "O -1.288 -0.050 -1.989", "O 1.851 1.823 -1.129", "H -1.030 -0.829 2.470", "H -1.649 0.822 -0.555", "H -1.093 3.481 1.897", "H 1.330 -0.598 0.570", "H 1.079 1.438 0.343", "H -0.493 -2.330 1.109", "H -1.235 0.580 -2.724", "H 1.915 0.877 -1.380", "H 0.310 -2.614 2.398", "H 2.767 2.121 -1.018"], "saddle 7": ["O 1.344 -0.457 2.747", "Si 0.207 -1.151 1.782", "O 0.851 -2.337 0.828", "O -0.879 -1.943 2.728", "O -0.432 -0.071 0.797", "Si -0.268 1.568 0.275", "F 0.910 1.908 1.507", "F -1.477 2.148 1.318", "F -0.016 3.161 -0.343", "O 1.147 0.992 -0.784", "O 1.423 1.795 -1.964", "O -1.407 -0.914 -2.253", "O -1.445 1.259 -1.014", "O 0.901 -1.384 -1.725", "H 1.471 0.484 2.506", "H 1.212 -3.142 1.227", "H -1.256 -1.466 3.482", "H 1.099 2.675 -1.679", "H -1.480 0.006 -1.741", "H -2.016 -1.532 -1.817", "H -1.612 2.026 -1.579", "H 0.932 -1.935 -0.906", "H -0.291 -1.246 -2.020", "H 1.082 -0.441 -1.371"], "intermediate 6": ["O 1.144 1.824 -1.977", "Si 1.114 0.943 -0.598", "O 2.581 0.193 -0.479", "O 0.853 1.925 0.695", "O 0.020 -0.231 -0.636", "Si -1.463 -0.726 0.055", "F -2.780 -1.396 0.880", "F -1.497 -2.045 -0.983", "F -2.441 0.263 -0.890", "O -0.298 -2.105 1.234", "O -0.001 -1.609 2.554", "O 2.105 -2.412 0.291", "O -1.226 0.373 1.394", "O -1.496 2.353 -2.454", "H 0.246 2.144 -2.245", "H 3.382 0.709 -0.304", "H 0.082 1.583 1.208", "H -0.337 -0.678 2.448", "H 2.421 -1.511 0.046", "H 2.706 -2.715 0.989", "H -2.028 0.522 1.915", "H -1.824 3.180 -2.069", "H 0.632 -2.229 0.836", "H -1.896 1.645 -1.909"], "saddle 8": ["O -1.395 -0.886 -2.479", "Si -1.833 -0.039 -1.145", "O -3.056 -0.795 -0.357", "O -2.530 1.403 -1.515", "O -0.521 0.135 -0.194", "Si 1.118 0.684 -0.697", "F 2.666 1.203 -1.204", "F 0.393 1.763 -1.817", "F 1.115 1.865 0.517", "O 1.729 -1.820 0.344", "O 1.899 -0.396 0.571", "O 1.248 -0.114 3.013", "O -1.024 0.278 2.312", "O 1.169 -0.645 -1.870", "H -0.402 -0.941 -2.507", "H -2.945 -1.733 -0.142", "H -1.895 2.075 -1.811", "H -1.309 1.180 2.535", "H 1.597 -0.245 2.051", "H 1.346 -0.966 3.469", "H 0.043 0.093 2.757", "H -0.858 0.257 1.295", "H 1.901 -0.545 -2.495", "H 1.543 -1.810 -0.630"], "intermediate 7": ["O -2.032 -0.515 -1.535", "Si -1.209 0.899 -1.567", "O -1.412 1.755 -0.194", "O -1.855 1.841 -2.743", "O 0.365 0.679 -1.918", "Si 1.733 -0.089 -1.405", "F 2.719 0.894 -2.379", "F 2.222 -1.399 -2.263", "F 0.830 -1.161 -0.395", "O -0.852 -2.648 1.039", "O -1.994 -1.779 0.913", "O 2.552 0.390 -0.025", "O 1.534 0.197 2.496", "O -1.113 0.413 2.146", "H -2.013 -1.040 -0.699", "H 1.776 -0.678 2.837", "H -1.527 1.733 -3.648", "H -1.744 -0.996 1.485", "H 1.928 0.237 1.589", "H 3.233 1.062 -0.175", "H -1.314 1.301 0.681", "H -0.135 0.326 2.331", "H -1.514 0.774 2.951", "H -0.179 -2.196 0.477"], "saddle 9": ["O -1.126 -1.620 1.643", "Si 0.158 -1.843 0.616", "O 0.925 -3.166 1.230", "O -0.359 -2.216 -0.896", "O 1.019 -0.512 0.668", "Si 1.609 0.945 -0.061", "F 2.188 2.385 -0.804", "F 2.585 0.043 -1.168", "F 2.889 1.022 1.053", "O 0.252 0.912 -1.393", "O 0.396 -0.094 -2.433", "O -1.855 1.010 1.488", "O 0.499 1.895 0.900", "O -2.202 0.929 -0.906", "H -1.783 -2.327 1.733", "H 1.617 -3.573 0.687", "H -0.188 -1.516 -1.571", "H 1.369 -0.238 -2.417", "H -0.919 1.394 1.377", "H -1.704 0.058 1.706", "H 0.565 2.842 0.718", "H -2.599 1.747 -1.249", "H -2.158 0.983 0.235", "H -1.178 0.939 -1.157"], "saddle 10": ["O -1.237 -1.546 1.588", "Si 0.044 -1.805 0.553", "O 0.852 -3.146 1.060", "O -0.494 -2.202 -0.940", "O 0.892 -0.466 0.598", "Si 1.533 0.959 -0.149", "F 2.122 2.387 -0.905", "F 2.495 0.026 -1.245", "F 0.388 1.958 0.703", "O 0.177 0.939 -1.473", "O 0.296 -0.103 -2.477", "O -1.947 1.019 1.408", "O 2.749 1.060 1.073", "O -2.317 0.986 -0.973", "H -1.898 -2.246 1.702", "H 1.146 -3.172 1.983", "H -0.311 -1.513 -1.624", "H 1.267 -0.259 -2.474", "H -1.039 1.421 1.350", "H -1.781 0.056 1.611", "H 3.323 1.824 0.928", "H -2.705 1.810 -1.308", "H -2.242 1.024 0.244", "H -1.316 0.990 -1.232"]}, "notes_on_the_results": {"doubts": ["For saddle 5: the surface is so flat that the vibrations don't confirm it as a saddle."]}, "run_times": ["search by a learned potential (OrbMol-v2) plus a model of solvation (24 atoms): 602 s on 32 vCPUs (Intel Xeon).", "convergence of saddles, with the descents to their ends, by B3LYP-D4 in C-PCM water, in PySCF, 10 runs (24 atoms): 446 to 700 s each on 8 vCPUs (AMD EPYC, Intel Xeon).", "relaxation of the lowest candidates by B3LYP-D4 in C-PCM water, in PySCF, 10 runs (24 atoms): 100 to 604 s each on 8 vCPUs (AMD EPYC, Intel Xeon).", "vibrations by B3LYP-D4 in C-PCM water, in PySCF, 20 runs (12 to 24 atoms): 113 to 1,236 s each on 16 vCPUs (AMD EPYC, Intel Xeon).", "def2-TZVPD single points in PySCF, in four functionals in SMD water, and in ωB97M-V also in C-PCM and a vacuum, 19 runs (24 atoms): 398 to 745 s each on 8 vCPUs (AMD EPYC, Intel Xeon).", "search by a learned potential (OrbMol-v2) plus a model of solvation, 3 runs (12 atoms): 83 to 329 s each on 16 vCPUs (AMD EPYC, Intel Xeon).", "relaxation of the lowest candidates by B3LYP-D4 in C-PCM water, in PySCF, 6 runs (4 to 12 atoms): 19 to 435 s each on 4 vCPUs (AMD EPYC).", "vibrations by B3LYP-D4 in C-PCM water, in PySCF, 5 runs (4 to 12 atoms): 13 to 170 s each on 4 vCPUs (AMD EPYC).", "search by a learned potential (OrbMol-v2) plus a model of solvation, with no result as it stopped with an error: 42 s on 16 vCPUs (Intel Xeon).", "def2-TZVPD single points in PySCF, in four functionals in SMD water, and in ωB97M-V also in C-PCM and a vacuum, 6 runs (4 to 12 atoms): 22 to 238 s each on 4 vCPUs (AMD EPYC, Intel Xeon).", "search by a learned potential (OrbMol-v2) plus a model of solvation, 3 runs (4 to 9 atoms): 26 to 208 s each on 4 vCPUs (AMD EPYC)."]}